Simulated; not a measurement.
{"formula": "Mg3Pt4Sn", "space_group": "I4/mmm", "property": "electric field gradients and quadrupole couplings", "method": {"name": "r²SCAN", "program": "dft", "known_error": "These runs use's own PAW data, which differ from the ground state's."}, "notes": ["The gradients are for atoms at rest. Vzz is the tensor's principal value of largest size. A coupling is the size of eQVzz/h, for the isotope's tabulated quadrupole moment Q (Stone, IAEA, INDC(NDS)-0833, 2021). A site's number counts its element's sites in the structure's order.", "Spin–orbit coupling is left out, which can move the gradients at and beside Pt and Sn. In our tests it moved some heavy elements' by next to nothing, and Bi's in Bi₂Se₃ by over half.", "We haven't compared a gradient at Pt with measurement, so the known error doesn't cover it."], "caution": "Some of these results are doubtful; see the notes after them.", "structure": {"cell": {"a": 4.178, "c": 14.731}, "sites": [["Mg", "2a", 0, 0, 0], ["Mg", "4e", 0, 0, 0.2485], ["Pt", "8g", 0, 0.5, 0.1257], ["Sn", "2b", 0, 0, 0.5]], "relaxed_in": "r²SCAN", "starting_structure": "a calculated one from the Alexandria database"}, "values": {"sites": {"Mg1": {"Vzz_1e21_V_per_m2": -1.07, "asymmetry": 0.0, "isotope": "25Mg", "quadrupole_coupling_size_MHz": 5.16, "highest_NQR_line_MHz": 1.55}, "Mg2": {"Vzz_1e21_V_per_m2": -0.49, "asymmetry": 0.0, "isotope": "25Mg", "quadrupole_coupling_size_MHz": 2.34, "highest_NQR_line_MHz": 0.701}, "Pt": {"Vzz_1e21_V_per_m2": 12.4, "asymmetry": 0.46, "Vzz_axis": "along c"}, "Sn": {"Vzz_1e21_V_per_m2": null}}}, "ground_state": {"method": "r²SCAN", "program": "dft", "energy_above_hull_meV_per_atom": 47, "magnetic_order": "none"}, "notes_on_the_results": {"notes": ["In 10²¹ V/m², Vzz comes out as +0.14 (asymmetry 0.00) at Sn. That isn't given as a value, since it changes much with the k-points.", "By Löwdin's projections in the DFT code, Pt's d orbitals hold 9.29 electrons, and dxy + dx²−y² − (dxz + dyz)/2 − dz² is −0.08, with z along the axis of Vzz. These counts move charge from anions to cations, so they compare only between sites with like neighbours, and to about 0.03 electron. A positive imbalance makes Vzz more positive, but uneven p orbitals, which aren't counted, often outweigh it.", "The gradient at Pt is what is left of large parts that cancel.", "At Mg1 and Mg2, a coarser mesh of k-points may change the gradient by up to a quarter, or by 0.04 × 10²¹ V/m² where it is small."]}, "run_times": {"this_property": ["r²SCAN single point with electric field gradients (8 atoms, 3,087 k-points): 54 s on 4 vCPUs (Intel Xeon).", "r²SCAN single point with electric field gradients on a coarser k-mesh as a check (8 atoms, 1,728 k-points): 26 s on 4 vCPUs (Intel Xeon).", "r²SCAN single point (8 atoms, 800 k-points): 21 s on 4 vCPUs (AMD EPYC).", "Together these used 6.7 vCPU-minutes."]}}